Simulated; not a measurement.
{"formula": "Ba2NbN3", "space_group": "C2/c", "property": "Seebeck coefficient against doping and temperature", "of": {"carriers": "electrons"}, "method": {"name": "Boltzmann equation at a constant relaxation time, on r²SCAN's bands with spin–orbit coupling", "program": "The DFT code and BoltzTraP2 26.3.1", "known_error": "In our only tests with gaps over 1 eV in r²SCAN, on three oxides and TiCoSb, whose gaps reach 2.2 eV, it fell short of all 14 measured coefficients, typically by a third. Our checks add no k-points between the lines that a note describes, so a value can occasionally be off by several times what they show, above all where many bands cross near an edge, as in a supercell."}, "notes": ["Each mass is that of one parabolic band with as many electrons and the same conductivity or Seebeck coefficient.", "The values without an axis are for grains of all orientations side by side. In so low a symmetry the axes are the conductivity's principal ones, which are found anew at each doping and temperature.", "While one sign of carrier conducts, the coefficient depends on how the relaxation time changes with energy, and not on its length. The second set of values has scattering in proportion to the density of states, which in doped crystals missed measurements by more, nearly always falling short, and sometimes had the wrong sign.", "Doping only moves the Fermi level in the static crystal's bands, which is crude at 10²¹ per cm³. Phonon drag and polarons are left out, and whether the crystal can be so doped or so heated isn't calculated.", "The remaining notes are on the crystal's structure and ground state.", "The gap in r²SCAN is typically 20 to 30% too narrow, by our tests."], "caution": "Some of these results are doubtful; see the notes after them.", "values": {"net_doping_per_cm3": [1e+18, 1e+19, 1e+20, 1e+21], "seebeck_coefficient_microvolt_per_K": {"300 K": [-526, -329, -143, -36], "600 K": [-608, -410, -217, -85], "900 K": [-669, -471, -277, -125]}, "seebeck_coefficient_with_scattering_by_density_of_states_microvolt_per_K": {"300 K": [-482, -286, -107, 4], "600 K": [-558, -361, -167, -15], "900 K": [-606, -408, -212, -45]}, "seebeck_coefficient_by_axis_microvolt_per_K": {"best conducting": {"300 K": [-529, -332, -145, -47], "600 K": [-616, -418, -226, -97], "900 K": [-682, -484, -290, -136]}, "second": {"300 K": [-528, -330, -142, -32], "600 K": [-593, -394, -198, -86], "900 K": [-639, -440, -244, -130]}, "third": {"300 K": [-516, -320, -140, -6], "600 K": [-609, -412, -221, null], "900 K": [-674, -476, -283, null]}}, "conductivity_over_relaxation_time_1e18_per_ohm_m_s": {"300 K": [0.03, 0.3, 2.8, 15], "600 K": [0.025, 0.25, 2.3, 15], "900 K": [0.02, 0.2, 1.9, 14]}, "conductivity_over_relaxation_time_by_axis_1e18_per_ohm_m_s": {"best conducting": {"300 K": [0.042, 0.42, 4.0, 25], "600 K": [0.036, 0.36, 3.4, 26], "900 K": [0.031, 0.31, 3.0, 24]}, "second": {"300 K": [0.027, 0.27, 2.5, 12], "600 K": [0.021, 0.21, 2.0, 11], "900 K": [0.015, 0.15, 1.4, 11]}, "third": {"300 K": [0.022, 0.22, 1.9, 8.1], "600 K": [0.017, 0.17, 1.6, 8.8], "900 K": [0.014, 0.14, 1.4, null]}}, "fermi_level_above_the_conduction_band_bottom_eV": {"300 K": [-0.1, -0.04, 0.04, 0.23], "600 K": [-0.25, -0.13, 0.0, 0.21], "900 K": [-0.43, -0.25, -0.06, 0.18]}, "conductivity_mass_in_electron_masses": {"300 K": [0.93, 0.94, 1.0, 1.9], "600 K": [1.1, 1.1, 1.2, 1.9], "900 K": [1.4, 1.4, 1.5, 2.0]}, "seebeck_mass_in_electron_masses": {"300 K": [1.3, 1.3, 1.2, 1.2], "600 K": [1.2, 1.2, 1.2, 1.5], "900 K": [1.3, 1.3, 1.3, 1.6]}, "highest_power_factor_over_relaxation_time_1e10_W_per_m_K2_s": {"300 K": 5.9, "600 K": 12, "900 K": 22}, "doping_at_that_power_factor_per_cm3": {"300 K": 8e+19, "600 K": 2e+20, "900 K": 1e+21}, "seebeck_coefficient_at_that_power_factor_microvolt_per_K": {"300 K": -158, "600 K": -164, "900 K": -125}, "gap_of_these_bands_eV": 2.32}, "structure": {"cell": {"a": 6.174, "b": 11.815, "c": 13.278, "beta": 91.49}, "sites": [["Ba", "8f", 0.2426, 0.1138, 0.4237], ["Ba", "8f", 0.2464, 0.1986, 0.8569], ["Nb", "8f", 0.2386, 0.498, 0.3338], ["N", "4e", 0, 0.0063, 0.25], ["N", "4e", 0, 0.567, 0.25], ["N", "8f", 0.1852, 0.3435, 0.3707], ["N", "8f", 0.223, 0.0895, 0.0495]], "relaxed_in": "r²SCAN", "starting_structure": "a calculated one from the Materials Project"}, "ground_state": {"method": "r²SCAN", "program": "dft", "energy_above_hull_meV_per_atom": 0, "magnetic_order": "none"}, "notes_on_the_results": {"notes": ["The bands have a gap of 2.32 eV, against a gap of 2.32 eV without spin–orbit coupling.", "The sums count the calculated bands' states within 1.2 eV of the band edges, with BoltzTraP2's limit on the Fermi function's argument (fd._FD_XMAX) set to 60. For the second set, our script finds the mean squared velocity at each energy in bins of 0.005 meV, on up to eight randomly shifted k-meshes.", "BoltzTraP2 interpolated the bands from 312 k-points that symmetry leaves distinct, and misses further points near the edges by about 2 meV. The crystal's lattice planes lie up to 13.3 Å apart, so each k-point near a band edge was put on a line of 12 across the zone, at right angles to those planes. As a check, the sums were repeated with lines of half as many, and with a Fourier series that is smoother from one line to the next, each time with other random shifts. That changes the given tables of Seebeck coefficients and conductivities by 5% or less, with a coefficient's size taken as at least 86 μV/K and at most 500. Any that it changes by over 5%, or doesn't give, is null, as is an axis's coefficient wherever its conductivity is. So is any mass or power factor that rests on one, or itself changes by over 10%, or whose best doping isn't settled.", "The highest power factor is sought among the dopings of 10¹⁷ to 10²¹ per cm³ that give the coefficient the carriers' own sign, and leave the Fermi level within 0.5 eV of the gap. At 900 K it is still rising at one of those limits."]}, "run_times": {"this_property": ["r²SCAN+SOC single point with band energies, 3 runs (24 atoms, 24 k-points): from 34 s (bands at 34 k-points) to 60 s (bands at 60 k-points) on 16 vCPUs (AMD EPYC), summing to 2.1 min.", "r²SCAN+SOC single point with band energies, 2 runs (24 atoms, 24 k-points): 3.4 min (bands at 114 k-points) and 4.2 min (bands at 115 k-points) on 16 vCPUs (Intel Xeon).", "BoltzTraP2, band interpolation and Boltzmann transport, 3 runs (24 atoms, 25 bands): from 20 s to 28 s (both of those: 312 irreducible k-points) on 4 vCPUs (AMD EPYC), summing to 69 s.", "Together these used 2.7 vCPU-hours."]}}